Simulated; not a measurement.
{"step": "ZrCpCl3* → Zr(cyclo[CCHCHCHCH])Cl3* + H*", "abbreviations": {"Cp": "cyclopentadienyl, C5H5"}, "face": "D0₂₃-ZrAl₃(110)", "about": "Part of a network of reactions for the thermal atomic layer deposition of ZrAl3 on itself. The slab was cut from the crystal at rev-vdW-DF2's lattice (a = 4.007, c = 17.296 Å), and is 8.6 Å thick, with its lowest 57% of atoms held and Al outermost. In rev-vdW-DF2 it had the lowest surface energy of 26 endings of 5 low-index faces that aren't polar, each in its smallest cell, at chemical potentials midway between those of the film's equilibria with its two neighbouring solids. In rev-vdW-DF2's tests of this slab with Cl, CO and an adatom, a finer k-mesh than the energies' moved an energy of adsorption by up to 0.03 eV (1.9%), a wider cell (where the site was the same) by 0.01 eV (0.7%), and more held layers by 0.05 eV (3.6%), where the percentages are of those energies' mean size. The film is taken to be this form of the crystal, though it may grow in another, or be amorphous.", "method": "Plane-wave PAW DFT in our DFT code. rev-vdW-DF2 made the structures and vibrations, from starts that learned potentials proposed, and r²SCAN+rVV10, optB88-vdW and RPBE are single points on those structures. optB88-vdW is close kin to rev-vdW-DF2, so their agreement shows little, and RPBE has no dispersion, so it binds large fragments too weakly. A star marks what is adsorbed. Each fragment is alone in its cell on a clean face, where a film that grows is crowded and rough. Energies are electronic, with no zero-point energy unless they say so. The slab is Al66Zr18, with its lowest 48 atoms held, in a cell of 1.47 nm² by 27.5 Å, with a dipole correction. Its k-mesh is 2×2 shifted for structures and 3×3 shifted for energies, which are extrapolated from a Gaussian smearing of 0.2 eV. Each energy had a search for lower electronic states. rev-vdW-DF2's also tested for a magnet, and the other methods have spin only where it found one. Wavenumbers are with the slab held still, so by the reduced mass the stretch of a bond to one of its atoms is too low, by up to about half where that atom is much the lighter. Reactants and products are each at their lowest found, and apart, from runs that aren't among those timed here. For a metal complex that any cycle doses, a whole silane, H2, O2, O3 and N2O, that is only among the forms in which it lands from the gas. Free molecules and solids were relaxed in rev-vdW-DF2 too, in cells and meshes of their own, and each method has one cutoff for them and the slab. Atoms count as bonded within 1.22 times the sum of their covalent radii plus 0.1 Å, and hollows of different stacking aren't told apart.", "search": "The learned potential PET-MAD began 18 scans and 40 guesses with the bonds half made, and refined the lowest, which it also tried at 24 other places. Another learned potential climbed from 32 copies of the lowest tops. DFT tried 3 of the lowest paths, and a lower one may exist. Moves between sites and conformers are taken to be faster than the step. One calculator jumped between all these structures, which is the likely cause of any warning on its trajectory's energy.", "known_errors": ["Against 15 barriers of small molecules on Ru, Rh, Ir and NiAl, derived from measurements (three are those of functionals that match molecular beams, one of them RPBE), the mean absolute error was 0.41 eV (46% of the mean size) in rev-vdW-DF2, 0.50 (55%) in r²SCAN+rVV10, 0.35 (39%) in optB88-vdW and 0.16 (18%) in RPBE. On average rev-vdW-DF2 put the 7 from the gas 0.56 eV (77%) too low, the 5 splittings on the surface 0.29 eV (31%) too low and the 3 recombinations 0.28 eV (22%) too high. In rev-vdW-DF2, 29 differences between them of over 0.2 eV (0.87 on average) were 58% off, and 86% had the right sign. So rev-vdW-DF2 missed our pass mark (0.2 eV and 25%, with differences under 50% off and 85% right in sign). RPBE met it. Trends between faces are barely tested. No measured case had a halogen, a precursor or a large ligand, or was on Mo or a silicide.", "In all 26 whole reactions that were checked against tabulated enthalpies (of metal halides, carbonyls and RuO₄), all four methods put the way from the gaseous precursor to the film too far uphill, by a mean 1.6 to 1.9 eV a molecule (47% to 57% of the mean size). Their spread doesn't show this error, and how it's shared among the steps is unknown.", "A random 162 steps were searched again on PET-MAD alone, about three times as hard and from another seed. In rev-vdW-DF2 its top was over 0.1 eV lower (about 14% of a typical barrier) in 24, and that much higher in 11. Only 10 of the lower ones were converged saddles that lead to the products, and those were at most 0.5 eV lower.", "As a test of the program alone, VASP made r²SCAN+rVV10 single points on the same structures for 1099 steps of smaller fragments without spin. Its barriers differed from our DFT code's by a mean 0.004 eV (0.6% of their mean size), and by at most 0.03."], "outcome": "The top is a saddle that was converged on DFT's forces, with a negative curvature along its mode. DFT relaxations from its two sides gave the structures before and after it. Those could stop at 0.05 eV/Å, so either may be a shelf and no true minimum.", "top_above_the_reactants_eV": {"rev-vdW-DF2": 0.88, "r²SCAN+rVV10": 0.9, "optB88-vdW": 0.94, "RPBE": 1.04, "range": "0.16 eV, 17% of their mean size (0.06 eV without RPBE)"}, "top_above_the_free_molecule_eV": {"rev-vdW-DF2": -0.76, "r²SCAN+rVV10": -0.82, "optB88-vdW": -0.72, "RPBE": 0.89, "range": "1.71 eV, 214% of their mean size (0.10 eV without RPBE)", "signs": "differ, but only by RPBE's"}, "reaction_energy_eV": {"rev-vdW-DF2": -0.26, "r²SCAN+rVV10": -0.29, "optB88-vdW": -0.23, "RPBE": -0.05, "range": "0.24 eV, 116% of their mean size (0.06 eV without RPBE)", "signs": "agree"}, "rates": {"about": "By transition-state theory, at kT/h over the highest in free energy of the top and the two sides, with no tunnelling, diffusion or count of equivalent paths. Where two fragments meet, a constant is per site, and is to be multiplied by both coverages. The adsorbate's atoms vibrate harmonically on a rigid slab, with imaginary modes and those under 50 cm⁻¹ raised to that, which understates the entropy of what is loosely bound.", "°C": [200, 300, 400], "forward": {"rev-vdW-DF2_zero_point_change_to_the_top_eV": -0.19, "rev-vdW-DF2_prefactor_over_the_top_at_300_°C_per_s": "1.3e+12", "log10_rate_constant_per_s": {"rev-vdW-DF2": [4.7, 6.0, 7.0], "r²SCAN+rVV10": [4.4, 5.8, 6.8], "optB88-vdW": [4.1, 5.5, 6.6], "RPBE": [3.0, 4.6, 5.8], "range": [1.7, 1.4, 1.2], "range_without_RPBE": [0.6, 0.5, 0.4]}}, "backward": {"rev-vdW-DF2_zero_point_change_to_the_top_eV": -0.03, "rev-vdW-DF2_prefactor_over_the_top_at_300_°C_per_s": "8.9e+12", "log10_rate_constant_per_s": {"rev-vdW-DF2": [1.0, 3.1, 4.6], "r²SCAN+rVV10": [0.4, 2.7, 4.2], "optB88-vdW": [0.7, 2.9, 4.4], "RPBE": [1.6, 3.6, 5.0], "range": [1.2, 0.9, 0.8], "range_without_RPBE": [0.6, 0.4, 0.4]}}, "from_the_gas": {"about": "Of an ideal gas that is trapped at every collision, and then either leaves or takes this step, on 15 sites a nm².", "collisions_per_site_and_s_at_10_Pa": [5000.0, 4500.0, 4200.0], "log10_chance_per_collision": {"rev-vdW-DF2": [0.0, 0.0, -0.1], "r²SCAN+rVV10": [0.0, 0.0, -0.1], "optB88-vdW": [0.0, 0.0, -0.2], "RPBE": [-14.6, -13.1, -11.9], "range": [14.6, 13.1, 11.8], "range_without_RPBE": [0.0, 0.0, 0.1]}}}, "in_rev-vdW-DF2": {"apart": {"ZrCpCl3*": "Zr to 4 Al and 1 Zr; Cl to 1 Al (×3)", "Zr(cyclo[CCHCHCHCH])Cl3*": "Zr to 4 Al and 1 Zr; C to 2 Al; Cl to 1 Al (×3)", "H*": "H to 2 Al"}, "along_the_path": {"before": {"eV_against_the_top_on_the_structures_mesh": -0.81, "parting_C2–H3_Å": 1.09, "bonded": "Zr to 4 Al and 1 Zr; Cl to 1 Al (×3)"}, "top": {"eV_against_the_top_on_the_structures_mesh": 0.0, "parting_C2–H3_Å": 1.49, "bonded": "Zr to 4 Al and 1 Zr; C to 1 Al; H to 2 Al; Cl to 1 Al (×3)"}, "after": {"eV_against_the_top_on_the_structures_mesh": -0.92, "parting_C2–H3_Å": 2.38, "bonded": "Zr to 4 Al and 1 Zr; C to 1 Al; H to 2 Al; Cl to 1 Al (×2); Cl to 2 Al"}}, "at_the_top": {"bonds_to_the_slab_Å": {"Zr1–Al(s)": [3.09, 3.22, 3.25, 3.3], "Zr1–Zr(s)": [3.25], "C2–Al(s)": [2.08], "H3–Al(s)": [1.88, 1.96], "Cl12–Al(s)": [2.31], "Cl13–Al(s)": [2.37], "Cl14–Al(s)": [2.39]}, "own_bonds_Å": {"Zr1–C2": 2.43, "Zr1–C4": 2.57, "C2–C4": 1.43, "Zr1–C6": 2.65, "C4–C6": 1.42, "Zr1–C8": 2.58, "C6–C8": 1.42, "Zr1–C10": 2.43, "C2–C10": 1.44, "C8–C10": 1.42, "Zr1–Cl12": 2.67, "Zr1–Cl13": 2.65, "Zr1–Cl14": 2.62}, "bader_charge_e": -2.11, "bader_charges_e": {"Zr1": 1.64, "C2": -0.66, "C4": -0.12, "C6": -0.12, "C8": -0.12, "C10": -0.18, "Cl12": -0.79, "Cl13": -0.79, "Cl14": -0.79}, "work_function_eV": {"clean": 4.21, "with_it": 4.05}, "d_band_centre_of_the_bonded_atoms_when_clean_eV": 1.24, "largest_move_of_a_slab_atom_Å": 0.2, "wavenumbers_cm-1": "1257i 51 56 67 116 126 138 151 167 182 186 197 210 213 233 235 251 290 371 577 633 787 799 808 833 842 879 900 984 1028 1039 1053 1120 1184 1295 1340 1395 1414 3101 3115 3135 3145", "structure_Å": "Zr1 0.00 0.00 1.82; C2 0.14 -2.41 2.07; H3 -0.24 -3.57 1.23; C4 1.12 -1.98 3.02; H5 2.19 -2.10 2.91; C6 0.48 -1.29 4.08; H7 0.97 -0.82 4.93; C8 -0.92 -1.32 3.84; H9 -1.69 -0.88 4.47; C10 -1.13 -2.00 2.61; H11 -2.09 -2.21 2.15; Cl12 -2.56 0.69 2.12; Cl13 2.57 0.53 2.20; Cl14 -0.01 2.59 2.22; Zr(s) 0.14 0.00 -1.42; Al(s) 2.64 -0.40 0.02; Al(s) 0.71 -2.44 0.07; Al(s) -2.49 0.55 -0.18; Al(s) -0.37 2.62 -0.14; Al(s) -1.38 -4.56 -0.02"}}, "notes": ["Past the top further bonds part, to give Zr(cyclo[CCHCHCHCH])Cl2* + Cl* + H*, so the path doesn't end at the equation's products, and any backward rate follows only from detailed balance."], "run_times": ["a search for a fragment's poses with the learned potential PET-MAD (98 atoms): 1,667 s on 16 vCPUs (Intel Xeon).", "a search for a step's saddles with the learned potential PET-MAD (98 atoms): 1,434 s on 16 vCPUs (AMD EPYC).", "rev-vdW-DF2 search for a saddle and its ends in our DFT code, with the learned potential PET-MAD choosing the steps, 2 runs (98 atoms): 511 to 560 s each on 16 vCPUs (AMD EPYC).", "rev-vdW-DF2 relaxation of a slab in our DFT code (84 atoms): 34 s on 16 vCPUs (Intel Xeon).", "rev-vdW-DF2 single point on a slab in our DFT code, with a search for lower electronic states, 3 runs (84 to 98 atoms): 20 to 864 s each on 16 vCPUs (AMD EPYC, Intel Xeon).", "r²SCAN+rVV10 single point on a slab in our DFT code, with a search for lower electronic states, 2 runs (84 to 98 atoms): 112 to 383 s each on 16 vCPUs (AMD EPYC, Intel Xeon).", "optB88-vdW single point on a slab in our DFT code, with a search for lower electronic states, 2 runs (84 to 98 atoms): 71 to 93 s each on 16 vCPUs (AMD EPYC, Intel Xeon).", "RPBE single point on a slab in our DFT code, with a search for lower electronic states, 2 runs (84 to 98 atoms): 30 to 74 s each on 16 vCPUs (AMD EPYC, Intel Xeon).", "searches for saddles and their ends with a learned potential, and not DFT (98 atoms): 14 s on one shared H100.", "rev-vdW-DF2 force constants of an adsorbate by finite differences in our DFT code, 3 runs (98 atoms): 316 to 651 s each on 16 vCPUs (AMD EPYC, Intel Xeon)."]}